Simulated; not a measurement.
{"formula": "BaZr4(PO4)6", "space_group": "R-3", "property": "surface energy and band edges", "of": {"face": "(0 1 -1 2)", "terminations": ["BaO (out of BaO2), with O at 0.12 Å beneath it as cut", "O (out of BaO2), with O at 0.13 Å beneath it as cut"]}, "method": {"name": "r²SCAN on a slab", "program": "dft"}, "notes": ["The cut shares one plane's atoms unevenly between the two sides, and a face that ends in a whole plane can have very different values.", "The cut breaks 4.9 Zr–O (2.05 to 2.13 Å) and 3.7 Ba–O (2.75 Å) bonds per nm², besides 3.7 Ba–O (3.45 Å) contacts, for the two new faces together.", "The slab's two sides differ, so its energy and stress are their means, and any pair of numbers is in the order of the terminations.", "The slab is bare and stoichiometric. A learned potential (PET-OMat) chose its cut.", "The remaining notes are on the crystal's structure and ground state.", "The gap in r²SCAN is typically 20 to 30% too narrow, by our tests."], "caution": "Some of these results are doubtful; see the notes after them.", "structure": {"cell": {"a": 8.673, "c": 24.121}, "sites": [["Ba", "3a", 0, 0, 0], ["Zr", "6c", 0, 0, 0.1509], ["Zr", "6c", 0, 0, 0.3522], ["P", "18f", 0.0049, 0.2885, 0.7483], ["O", "18f", -0.0201, 0.1818, 0.8013], ["O", "18f", -0.0047, 0.8129, 0.9073], ["O", "18f", 0.0733, 0.223, 0.7002], ["O", "18f", 0.0573, 0.2194, 0.3989]], "relaxed_in": "r²SCAN", "starting_structure": "a measured one from the Crystallography Open Database", "slab": {"atoms": 105, "thickness_A": 19.1, "surface_cell": {"a": 8.67, "b": 9.47, "gamma": 90.0}}}, "values": {"mean_surface_energy_J_per_m2": null, "ionisation_energy_eV": null, "electron_affinity_eV": null}, "ground_state": {"method": "r²SCAN", "program": "dft", "energy_above_hull_meV_per_atom": 0, "magnetic_order": "none"}, "notes_on_the_results": {"notes": ["As cut, the slab has an electric field inside, from a polar cut or from charge that passes between its sides, and it wasn't relaxed. Another termination of this face needn't have one. Such a field tilts a slab's levels, and makes its energy depend on its thickness. So its figures are unreliable, and none is given as a value."], "on_the_method": {"known_error": "None applies, since it gives no value."}}, "run_times": {"this_property": ["The learned potential PET-OMat, first guess at the structure, which DFT may not use (35 atoms): 15 s on 4 vCPUs (AMD EPYC).", "The learned potential PET-OMat, screening and relaxations of candidate slabs, 4 runs: from 3.2 min (at most 128 atoms, 1 face) to 19 min (at most 200 atoms, 6 faces) on 16 vCPUs (AMD EPYC), summing to 42 min.", "r²SCAN relaxation in a fixed cell, 6 runs (4 k-points, cell with vacuum): from 60 s (105 atoms, 13 steps) to 2.2 min (105 atoms, 9 steps) on 16 vCPUs, summing to 7.9 min.", "r²SCAN single point, 14 runs: from 6 s (70 atoms, 4 k-points, cell with vacuum) to 26 min (105 atoms, 42 k-points, cell with vacuum) on 16 vCPUs, summing to 53 min.", "r²SCAN single point, 3 runs (35 atoms): from 22 s (3×3×3 k-mesh) to 65 s (36 k-points) on 4 vCPUs (Intel Xeon), summing to 2.5 min.", "r²SCAN single point with band energies, 3 runs (cell with vacuum): from 66 s (105 atoms, 9 k-points, bands at 17 k-points) to 5.6 min (175 atoms, 6 k-points, bands at 17 k-points) on 16 vCPUs, summing to 7.9 min.", "r²SCAN single point with band energies (35 atoms, 16 k-points, bands at 1 k-point): 22 s on 4 vCPUs (Intel Xeon).", "HSE06 single point with band energies (35 atoms, 16 k-points, bands at 2 k-points): 46 s on 16 vCPUs (AMD EPYC).", "HSE06 single point, 3 runs (cell with vacuum): from 29 s to 73 s (both of those: 70 atoms, 4 k-points) on 16 vCPUs (AMD EPYC), summing to 2.8 min.", "Together these used 31 vCPU-hours.", "These runs were for 5 cuts of its faces together."]}}